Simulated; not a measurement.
{"property": "binding of a point defect to a dislocation", "host": "BN", "host_structure": "zinc-blende", "dislocation": "perfect screw dislocation", "burgers_vector": "1/2⟨110⟩, 2.55 Å long", "line": "⟨110⟩", "form": "another bonding, which relaxed from the start 'shuffle set, in the middle of a six-membered ring' (rings as seen along the line)", "defect": "interstitial N", "series": ["Interstitials at the perfect screw dislocation (glide set) in c-BN, by defect", "Interstitial N at the dislocations of c-BN, by dislocation"], "definition": "The defect's energy in the perfect crystal less that at its best place found at the core, each over the same cell without it, so that a positive value means attraction. The defect is defined by the atoms added and removed, and may take any shape. The main value has the Fermi level at the middle of each method's own gap, and on each side the charge that HSE06 makes stable there, among those found. The cores' own bands keep their filling.", "cell": "A periodic cell of 576 atoms, 10.2 Å long along the line, has two straight dislocations of opposite sign. Each lies 13 Å from the nearest other, and the cell was strained to cancel its mean stress, except along the line. They were begun undissociated, and the cell is too small for widely split partials. One dislocation takes the defect.", "method": "Plane-wave PAW DFT in our DFT code, at 0 K, with no vibrations or spin–orbit coupling. Every run has a cutoff of 330 eV (the middle of its fade, and below the program's default for many elements) and Gaussian smearing of 0.01 eV. r²SCAN relaxed the structures, at its own lattice. The values in HSE06 and a dielectric-dependent r²SCAN hybrid (22.4% exact exchange, which is 1/ε∞ in r²SCAN) are single points on those. Each supercell's energy follows our DFT code's search for lower electronic states, magnetic ones included. The reference is a perfect supercell of 576 atoms with the same length along the line. Forces are under 0.02 eV/Å, at the k-point (¼, ¼, ¼). Charged cells have Kumagai and Oba's correction, with r²SCAN's static permittivity (a mean of 6.9), and the two cells are aligned by the potential at the atoms farthest from the cores. A charge counts only where our own test finds its carriers bound to the defect, and not spread through the cell or along a core. A carrier that only a hybrid's own relaxation would trap is missed.", "search": "At the core the learned potential PET-MAD made 91 relaxations, from unlike hollows and other places and from random leaps. At each charge of the main search another learned potential relaxed 71 starts. In 176 more in all, the interstitial had changed places with a near atom. DFT relaxed 18 structures: the lowest of those, and at other charges its own lowest and some with a bond opened. The perfect crystal was searched likewise, with 8 in DFT.", "known_errors": "This kind of calculation missed its small check against measurements. In Si, r²SCAN binds neutral O 44% and neutral B 90% more strongly than measured, and neutral Au 53% more weakly, though measurements average over sites. A weaker check of sites, mostly against images of nitride alloys, passed with 9 of 10: in eight cases in GaN, AlN and diamond (four from one experiment) r²SCAN puts the solute on the observed side of the core, as its size alone would, and in GaN it picks the dislocation that gathers more Al, but not the one that gathers more Mg. Binding energies in other hosts, and the charge levels, are unchecked. In 15 repeats, a cell with 1.8 times the atoms changed r²SCAN's binding by 0.025 eV (3%) on average, and by up to 0.08 eV (20%) for a charged dopant in GaAs. In 5, a longer line changed it by 0.016 eV (1%) on average. In 29 random cases, two searches from different seeds, one twice as wide and neither with exchanges of atoms, gave main values within 0.05 eV in 25. For a vacancy and an interstitial in SiC they differed by 0.6 and 0.7 eV (19 and 66%). In 6 cases the energy at some charge differed by over 0.1 eV, so the other charges and the levels are less sure. On 67 bindings in 14 semiconductors, r²SCAN in VASP differed by 0.024 eV (2%) on average, and at most by 0.18 eV (43%), for Cu in InP. That leaves out five in which VASP ended in another spin state, and those in which it gave no value. In 58 tests of r²SCAN, PBEsol and RPBE on small cells, these settings gave forces within 0.5% of those at 600 eV with the default cores.", "charge": {"at_the_core": -1, "in_the_perfect_crystal": 0}, "binding_energy_eV": {"r²SCAN": 4.83, "HSE06": 4.66, "dielectric-dependent r²SCAN hybrid": 4.74}, "agreement": "All find attraction. They span 0.17 eV, or 4% of their mean size.", "by_charge": {"+3": {"r²SCAN at the core": "leaves holes in a band", "r²SCAN in the perfect crystal": "leaves holes in a band"}, "+1": {"r²SCAN at the core": "a central N with 2 N + 1 B at 1.36–1.44 Å, 0.0 μB", "r²SCAN in the perfect crystal": "2 N at 0.62 Å from the defect's middle, 2.0 μB", "binding_eV": {"r²SCAN": 4.02, "HSE06": 4.27}}, "0": {"r²SCAN at the core": "2 N + 1 B at 0.62–1.62 Å from the defect's middle, 1.0 μB", "r²SCAN in the perfect crystal": "2 N + 2 B at 0.63–1.75 Å from the defect's middle, 1.0 μB", "binding_eV": {"r²SCAN": 4.41, "HSE06": 4.29}}, "−1": {"r²SCAN at the core": "2 N + 1 B at 0.50–1.51 Å from the defect's middle, 0.0 μB", "r²SCAN in the perfect crystal": "2 N + 4 B at 0.65–1.74 Å from the defect's middle, 0.0 μB", "binding_eV": {"r²SCAN": 5.12, "HSE06": 5.09}}, "−3": {"r²SCAN at the core": "changes the other dislocation's bonds, probably by passing carriers to it", "r²SCAN in the perfect crystal": "leaves electrons in a band"}}, "charge_levels": {"about": "Transitions between the charges that count, in eV above the perfect crystal's valence edge, so with no shallow, hydrogen-like ones. HSE06 has only the charges that r²SCAN makes stable, or nearly so, in or near its gap, at the core or in the crystal. The core's are given only within the window in which the clean core stays neutral, as judged by the clean array's bands and by opening or forming a bond to trap two carriers, with like trials of one.", "r²SCAN": {"crystal's_gap": 5.0, "in_the_perfect_crystal": {"+1/0": 1.37, "0/−1": 2.79}, "window": [1.66, 3.68], "at_the_core": {"0/−1": 2.08}, "binding_eV_with_the_Fermi_level_at_the_window's_ends": [4.41, 5.12]}, "HSE06": {"crystal's_gap": 5.79, "in_the_perfect_crystal": {"+1/0": 1.81, "0/−1": 3.33}, "window": [1.71, 4.51], "at_the_core": {"+1/0": 1.79, "0/−1": 2.53}, "binding_eV_with_the_Fermi_level_at_the_window's_ends": [4.27, 5.09]}}, "by_place": {"about": "r²SCAN's binding at each unlike place that it relaxed, with the charge −1 there and in the perfect crystal.", "columns": ["x from the core's middle (Å)", "y", "the clean site's volume (% over the crystal's)", "nearest atoms", "binding (eV)"], "rows": [[-1.6, -0.2, 4.4, "2 N + 1 B at 0.50–1.51 Å from the defect's middle", 5.12], [1.7, 1.5, 2.6, "a central N with 1 N + 2 B at 1.37–1.51 Å", 4.58], [1.2, 1.9, 3.0, "a central N with 2 B + 1 N at 1.35–1.39 Å", 3.85]]}, "structures_in_r²SCAN": {"about": "Of the main states. Atoms are given in Å from the middle of the defect, with z along the line, and at the core y normal to {111}. The crystal's nearest neighbours are 1.56 Å apart. An interstitial's clean site is the six nearest atoms of the clean cell.", "clean_core": {"period_ang": 2.55, "in_5.11_ang_of_line": {"rings_of_3_4_5_or_7_atoms": {}, "atoms_without_their_four_usual_neighbours": {"B bonded to 3 N": 2, "N bonded to 3 B": 2}}, "shortest_and_longest_bonds_ang": {"B–N": [1.35, 1.72]}, "least_and_greatest_bond_angle_deg": [99, 122]}, "at_the_core": {"ang_from_the_core's_middle": 1.7, "clean_site's_Voronoi_volume_percent_over_the_crystal's": 4.4, "electron's_potential_energy_at_the_clean_site_over_the_far_atoms'_eV": -0.05, "nearest_atoms": "2 N + 1 B at 0.50–1.51 Å from the defect's middle", "host_atoms_that_moved_over_0.3_bonds": 1, "moment_added_to_the_cell_muB": 0.0, "charge_correction_eV": 0.18, "atoms": ["N -0.01 0.12 -0.49", "N -0.06 -0.23 0.82", "B 1.29 0.66 -0.44", "B -1.03 0.63 -1.33", "B -0.07 -1.73 0.73", "B -1.08 0.44 1.58", "N 2.29 -0.17 -0.04", "N 0.67 -2.18 -0.48", "B 1.00 0.47 2.23", "N 1.26 2.14 -0.44", "B -0.19 -1.50 -2.03", "N -1.04 2.04 1.16", "N -0.32 0.09 -2.57", "N -2.44 0.00 -1.08", "B 2.15 -1.65 -0.25", "N -1.62 -2.15 0.51", "B 0.42 2.58 0.97", "N -1.05 2.16 -1.43"]}, "in_the_perfect_crystal": {"nearest_atoms": "2 N + 2 B at 0.63–1.75 Å from the defect's middle", "host_atoms_that_moved_over_0.3_bonds": 1, "moment_added_to_the_cell_muB": 1.0, "relaxation_volume_from_the_cell's_pressure_ang3": 10.9, "atoms": ["N 0.26 0.37 -0.44", "N -0.26 -0.37 0.44", "B -0.69 0.61 -1.48", "B -0.81 0.45 1.49", "B 1.61 0.69 -0.09", "B -0.12 -1.76 0.10", "N -2.16 0.00 -1.27", "N -0.72 2.04 1.27", "N 2.18 0.02 1.24", "N 0.70 -2.06 -1.24", "N 2.29 0.03 -1.33", "N -0.74 2.16 -1.35", "N 0.73 -2.17 1.34", "N -2.28 -0.02 1.35", "N 0.01 0.01 -2.68", "N -0.01 -0.02 2.68", "N 1.56 2.20 -0.02", "N -1.56 -2.21 0.03"]}}, "run_times": ["r²SCAN relaxation of the host alone in the dipole's cell, with a search for lower electronic states, in our DFT code (576 atoms): 15 s on one H100.", "a search of a defect's sites and shapes, with the learned potential PET-MAD, 2 runs (576 atoms): 847 to 1,276 s each on 16 vCPUs (AMD EPYC 9755).", "r²SCAN relaxation of the defect in the dipole's cell, with a search for lower electronic states, in our DFT code, 18 runs (577 atoms): 15 to 94 s each on one H100.", "relaxations with a learned potential, and not DFT, 16 runs (577 atoms): 8 to 41 s each on one shared H100.", "HSE06 single point of the defect in the dipole's cell, with a search for lower electronic states, in our DFT code, 3 runs (577 atoms): 23 to 25 s each on one H100.", "HSE06 single point of the host alone in the dipole's cell, with a search for lower electronic states, in our DFT code (576 atoms): 22 s on one H100.", "r²SCAN relaxation of carriers that the clean core traps, in the dipole's cell, with a search for lower electronic states, in our DFT code, 8 runs (576 atoms): 23 to 86 s each on one H100.", "r²SCAN relaxation of the host after the guest has left, in the dipole's cell, with a search for lower electronic states, in our DFT code (576 atoms): 23 s on one H100.", "HSE06 single point of carriers that the clean core traps, in the dipole's cell, with a search for lower electronic states, in our DFT code (576 atoms): 24 s on one H100.", "dielectric-dependent r²SCAN hybrid single point of the defect in the dipole's cell, with a search for lower electronic states, in our DFT code (577 atoms): 29 s on one H100.", "dielectric-dependent r²SCAN hybrid single point of the host alone in the dipole's cell, with a search for lower electronic states, in our DFT code (576 atoms): 36 s on one H100.", "r²SCAN relaxation of the host alone in the perfect supercell, with a search for lower electronic states, in our DFT code (576 atoms): 13 s on one H100.", "r²SCAN relaxation of the defect in the perfect supercell, with a search for lower electronic states, in our DFT code, 8 runs (577 atoms): 15 to 80 s each on one H100.", "HSE06 single point of the defect in the perfect supercell, with a search for lower electronic states, in our DFT code, 3 runs (577 atoms): 23 to 30 s each on one H100.", "HSE06 single point of the host alone in the perfect supercell, with a search for lower electronic states, in our DFT code (576 atoms): 31 s on one H100.", "dielectric-dependent r²SCAN hybrid single point of the defect in the perfect supercell, with a search for lower electronic states, in our DFT code (577 atoms): 49 s on one H100.", "dielectric-dependent r²SCAN hybrid single point of the host alone in the perfect supercell, with a search for lower electronic states, in our DFT code (576 atoms): 41 s on one H100."]}